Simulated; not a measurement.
{"formula": "Yb2Ti(BO3)2", "space_group": "C2/m", "property": "magnetic ground state among collinear orders", "method": {"name": "r²SCAN+U (U = 1.4 eV on Ti)", "program": "dft", "known_error": "On oxides and halides with a U in our tests, it told rightly whether a magnet has a net moment or is an antiferromagnet in 158 of 184, missed measured ordered moments by 0.3 μB on average, and gave an order to 10 of 11 that really have none."}, "notes": ["The moments are spins alone, and a site's is that within a sphere whose radius is about 0.4 of its atom's shortest bond.", "The values with spin–orbit coupling rest on a further run, with no atom moved and the spins started along c. All the others leave it out.", "r²SCAN binds trivalent Yb too weakly, by about 0.6 eV for each Yb atom beyond its usual error, and divalent YbCl₂ by 0.4, in our tests against measurement.", "r²SCAN puts ytterbium's filled 4f states too high, so the real gap may be much wider than r²SCAN's.", "With spin–orbit coupling a gap in r²SCAN+U is usually too narrow, so it needn't be nearer the real one than the gap without."], "caution": "Some of these results are doubtful; see the notes after them.", "structure": {"cell": {"a": 8.769, "b": 5.054, "c": 6.178, "beta": 119.15}, "sites": [["Yb", "4i", 0.2059, 0, 0.6861], ["Ti", "2a", 0, 0, 0], ["B", "4i", 0.4523, 0, 0.2476], ["O", "4i", 0.274, 0, 0.1363], ["O", "8j", 0.0462, 0.2653, 0.3083]], "relaxed_in": "r²SCAN+U (U = 1.4 eV on Ti)", "starting_structure": "a calculated one from the Open Quantum Materials Database"}, "values": {"magnetic_order": "antiferromagnetic", "kind_of_order_is_decided_in_this_method": true, "net_moment_μB_per_formula_unit": 0.0, "site_moments_μB": {"Ti": [1.28, -1.28]}, "with_spin_orbit": {"sizes_of_spin_moments_μB": {"Ti": 1.28}}, "without_it_on_the_same_k_points": {"sizes_of_spin_moments_μB": {"Ti": 1.28}}, "list_of_orders": [{"order": "the ground state's order (spins opposed in 2/3 of the Ti–Ti pairs at 5.06 Å, half at 6.12 Å and all at 6.18 Å)", "energy_meV_per_magnetic_atom": -4.5}, {"order": "spins opposed in none of the Ti–Ti pairs at 5.06 Å, all at 6.12 Å and all at 6.18 Å", "energy_meV_per_magnetic_atom": -1.8}, {"order": "spins opposed in 2/3 of the Ti–Ti pairs at 5.06 Å, half at 6.12 Å and none at 6.18 Å", "energy_meV_per_magnetic_atom": -1.7}, {"order": "spins opposed in 2/3 of the Ti–Ti pairs at 5.06 Å, none at 6.12 Å and all at 6.18 Å", "energy_meV_per_magnetic_atom": -1.1}, {"order": "parallel spins", "energy_meV_per_magnetic_atom": 0}]}, "ground_state": {"method": "r²SCAN+U", "program": "dft", "energy_above_hull_meV_per_atom": 135}, "notes_on_the_results": {"notes": ["By their coarse meshes of k-points, the list's energies can be several meV off.", "The crystal's relaxation began in space group P-1 with 11 atoms in the primitive cell, and ended within 0.03 Å of the higher symmetry of space group C2/m.", "Spins are opposed in 2/3 of the Ti–Ti pairs at 5.06 Å and in half at 6.11 Å. The spins form alternating (1 1 −1) layers, 3.9 Å apart.", "This is the lowest state found from seven collinear starts. The list's distances and energies, per Ti, are from rougher runs with fewer k-points, on the structure relaxed from parallel spins. With the two compared states relaxed and with the full k-points, this state lies 4.8 meV per Ti below parallel spins. The list leaves out further states, from +0.5 up.", "The electrons with a U may settle in several states, and this is the lowest that a search found in this cell."]}}